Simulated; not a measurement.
{"formula": "LaIn3", "space_group": "P6_3/mmc", "property": "electric field gradients and quadrupole couplings", "method": {"name": "r²SCAN", "program": "dft", "known_error": "In our tests on 74 crystals, 83 quadrupole couplings of various elements lay typically 10% from the measured ones, and within 25% four times in five, though small ones can be far off."}, "notes": ["The gradients are for atoms at rest. Vzz is the tensor's principal value of largest size. A coupling is the size of eQVzz/h, for the isotope's tabulated quadrupole moment Q (Stone, IAEA, INDC(NDS)-0833, 2021). A site's number counts its element's sites in the structure's order.", "Spin–orbit coupling is left out, which can move the gradients at and beside In. In our tests it moved some heavy elements' by next to nothing, and Bi's in Bi₂Se₃ by over half."], "caution": "Some of these results are doubtful; see the notes after them.", "values": {"sites": {"La1": {"Vzz_1e21_V_per_m2": 5.26, "asymmetry": 0.0, "isotope": "139La", "quadrupole_coupling_size_MHz": 26.2, "highest_NQR_line_MHz": 5.61}, "La2": {"Vzz_1e21_V_per_m2": -3.82, "asymmetry": 0.0, "isotope": "139La", "quadrupole_coupling_size_MHz": 19.0, "highest_NQR_line_MHz": 4.08}, "In1": {"Vzz_1e21_V_per_m2": 10.9, "asymmetry": 0.2, "Vzz_axis": "at 45° to its shortest bond (to In)", "isotope": "115In", "quadrupole_coupling_size_MHz": 203, "highest_NQR_line_MHz": 33.7}, "In2": {"Vzz_1e21_V_per_m2": -5.02, "asymmetry": 0.67, "Vzz_axis": "at right angles to c (towards a neighbouring La)", "isotope": "115In", "quadrupole_coupling_size_MHz": 93.7, "highest_NQR_line_MHz": 15.0}}}, "structure": {"cell": {"a": 6.848, "c": 10.628}, "sites": [["La", "2a", 0, 0, 0], ["La", "2c", "1/3", "2/3", 0.25], ["In", "6g", 0.5, 0, 0], ["In", "6h", 0.8192, 0.6384, 0.25]], "relaxed_in": "r²SCAN", "starting_structure": "a calculated one from the Alexandria database"}, "ground_state": {"method": "r²SCAN", "program": "dft", "energy_above_hull_meV_per_atom": 0, "magnetic_order": "none"}, "notes_on_the_results": {"notes": ["By Löwdin's projections, In1's p orbital along the axis of Vzz holds 0.54 electrons, and the two across it 0.70 each on average; In2's p orbital along the axis of Vzz holds 0.68 electrons, and the two across it 0.62 each on average. These counts move charge from anions to cations, so they compare only between sites with like neighbours, and to about 0.03 electron. In our tests an imbalance of under 0.2 electron followed the gradient poorly.", "At La1 and La2, a coarser mesh of k-points may change the gradient by up to a quarter, or by 0.04 × 10²¹ V/m² where it is small."]}, "run_times": {"this_property": ["r²SCAN single point with electric field gradients, 2 runs (16 atoms): 14 s (320 k-points) and 24 s (600 k-points) on 16 vCPUs (Intel Xeon).", "r²SCAN single point (16 atoms, 320 k-points): 9 s on 16 vCPUs (AMD EPYC).", "Together these used 13 vCPU-minutes."]}}